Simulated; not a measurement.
{"formula": "Cu2Au2Si", "space_group": "Fmm2", "property": "electric field gradients and quadrupole couplings", "method": {"name": "r²SCAN", "program": "dft", "known_error": "These runs use's own PAW data, which differ from the ground state's."}, "notes": ["The gradients are for atoms at rest. Vzz is the tensor's principal value of largest size. A coupling is the size of eQVzz/h, for the isotope's tabulated quadrupole moment Q (Stone, IAEA, INDC(NDS)-0833, 2021).", "Spin–orbit coupling is left out, which can move the gradients at and beside Au. In our tests it moved some heavy elements' by next to nothing, and Bi's in Bi₂Se₃ by over half."], "caution": "Some of these results are doubtful; see the notes after them.", "structure": {"cell": {"a": 7.191, "b": 7.678, "c": 5.58}, "sites": [["Cu", "8d", 0.1959, 0, 0], ["Au", "8c", 0, 0.197, 0.318], ["Si", "4a", 0, 0, 0.6671]], "relaxed_in": "r²SCAN", "starting_structure": "a calculated one from the Alexandria database"}, "values": {"sites": {"Cu": {"Vzz_1e21_V_per_m2": -1.06, "asymmetry": 0.24, "isotope": "63Cu", "quadrupole_coupling_size_MHz": 5.61, "highest_NQR_line_MHz": 2.83}, "Au": {"Vzz_1e21_V_per_m2": 12.6, "asymmetry": 0.38, "Vzz_axis": "along a", "isotope": "197Au", "quadrupole_coupling_size_MHz": 167, "highest_NQR_line_MHz": 85.4}, "Si": {"Vzz_1e21_V_per_m2": -3.01, "asymmetry": 0.18}}}, "ground_state": {"method": "r²SCAN", "program": "dft", "energy_above_hull_meV_per_atom": 58, "magnetic_order": "none"}, "notes_on_the_results": {"notes": ["By Löwdin's projections in the DFT code, Au's d orbitals hold 9.69 electrons, and dxy + dx²−y² − (dxz + dyz)/2 − dz² is −0.13, with z along the axis of Vzz. These counts move charge from anions to cations, so they compare only between sites with like neighbours, and to about 0.03 electron. A positive imbalance makes Vzz more positive, but uneven p orbitals, which aren't counted, often outweigh it.", "The gradient at Au is less sure than the known error says. Those of linear gold(I) were 11 to 38% too small, and those of square-planar gold(III) up to 1.9 mm/s off, most of all where the measured one is near zero.", "At Cu and Si, a coarser mesh of k-points may change the gradient by up to a quarter, or by 0.04 × 10²¹ V/m² where it is small."]}, "run_times": {"this_property": ["r²SCAN single point with electric field gradients (5 atoms, 18×18×18 k-mesh): 68 s on 4 vCPUs (Intel Xeon).", "r²SCAN single point with electric field gradients on a coarser k-mesh as a check (5 atoms, 2,304 k-points): 75 s on 4 vCPUs (Intel Xeon).", "r²SCAN single point (5 atoms, 11×11×11 k-mesh): 37 s on 4 vCPUs (AMD EPYC).", "Together these used 12 vCPU-minutes."]}}